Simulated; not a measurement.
{"series": "Y in the voids of amorphous diborides", "what_changes": "the metal", "about": "These values are gathered from the members' own records, and the series may have further members that aren't given here. A pair of members is compared in the methods that have both. The methods disagree on it if two put it in opposite orders, each by more than any stated margin, and it's otherwise too close to tell if one is within that margin. Signs are counted likewise. A percentage is null where the mean size is within the margin. Agreement between methods doesn't show that they're right.", "quantities": [{"quantity": "the mean solution energy of an extra atom that was put into a void, against its element, in eV", "methods_and_checks": ["Plane-wave PAW DFT, on paths that a learned potential proposed, in cells of 100 to 120 atoms that learned potentials quenched. The other methods are single points on them, and PBEsol's and RPBE's are scaled to their own volumes. This missed its check. It rests on three loose measurements of Cu's activation energy, with a mark of 25% on average. The last probably includes the energy of solution, and our mean top over the element is 58% under it. We found no value that we could use for amorphous Ta–N, Ta–Si–N, Ti–Si–N, W–N or a carbide. In 32 scored cases in metallic glasses the same barrier was on average 53% off, and too low in all. So these single hops' barriers and rates shouldn't be taken for those of long-range diffusion. No solution energy was checked. Sites differ, so in nitrides and carbides a case's mean solution energy has a standard error of about 0.24 eV (34% of its typical size), and its mean barrier one of 0.23 eV (18%). In other hosts those are 0.16 eV (26%) and 0.18 eV (16%)."], "members": [{"member": "amorphous TiB₂", "note": "In 2 of 6 places it took a host atom's site. Its record has doubts on 1 of 6 places.", "PBEsol": -1.65, "RPBE": -1.18}, {"member": "amorphous ZrB₂", "note": "In 2 of 6 places it took a host atom's site. Its record has doubts on 1 of 6 places.", "PBEsol": 1.28, "RPBE": 1.45}, {"member": "amorphous TaB₂", "note": "In 3 of 6 places it took a host atom's site.", "r²SCAN": 0.84, "PBEsol": 0.59, "RPBE": 0.82}]}, {"quantity": "the mean barrier of the lowest single hop that was found from where it came to rest, in eV", "methods_and_checks": ["Plane-wave PAW DFT, on paths that a learned potential proposed, in cells of 100 to 120 atoms that learned potentials quenched. The other methods are single points on them, and PBEsol's and RPBE's are scaled to their own volumes. This missed its check. It rests on three loose measurements of Cu's activation energy, with a mark of 25% on average. The last probably includes the energy of solution, and our mean top over the element is 58% under it. We found no value that we could use for amorphous Ta–N, Ta–Si–N, Ti–Si–N, W–N or a carbide. In 32 scored cases in metallic glasses the same barrier was on average 53% off, and too low in all. So these single hops' barriers and rates shouldn't be taken for those of long-range diffusion. No solution energy was checked. Sites differ, so in nitrides and carbides a case's mean solution energy has a standard error of about 0.24 eV (34% of its typical size), and its mean barrier one of 0.23 eV (18%). In other hosts those are 0.16 eV (26%) and 0.18 eV (16%)."], "members": [{"member": "amorphous TiB₂", "note": "5 of 6 places gave a value. In 2 of 6 places it took a host atom's site. Its record has doubts on 1 of 6 places.", "r²SCAN": 4.15, "PBEsol": 4.28, "RPBE": 3.98}, {"member": "amorphous ZrB₂", "note": "In 2 of 6 places it took a host atom's site. Its record has doubts on 1 of 6 places.", "r²SCAN": 2.51, "PBEsol": 2.64, "RPBE": 2.42}, {"member": "amorphous TaB₂", "note": "4 of 6 places gave a value. In 3 of 6 places it took a host atom's site.", "r²SCAN": 3.64, "PBEsol": 3.72, "RPBE": 3.43}], "agreement": {"margin": 0.05, "all methods": {"on_each_member's_sign": {"agree": 3, "disagree": 0}, "on_each_pair's_order": {"agree": 3, "disagree": 0}}, "PBEsol against r²SCAN": {"on_each_member's_sign": {"agree": 3, "disagree": 0}, "on_each_pair's_order": {"agree": 3, "disagree": 0}, "mean_difference": 0.113, "mean_absolute_difference_as_percent_of_the_mean_size": 3.3, "mean_absolute_difference_in_changes_between_members_as_percent_of_their_mean_size": 3.0}, "RPBE against r²SCAN": {"on_each_member's_sign": {"agree": 3, "disagree": 0}, "on_each_pair's_order": {"agree": 3, "disagree": 0}, "mean_difference": -0.157, "mean_absolute_difference_as_percent_of_the_mean_size": 4.6, "mean_absolute_difference_in_changes_between_members_as_percent_of_their_mean_size": 7.3}}}, {"quantity": "the mean energy at that hop's top, against the guest's element, in eV", "methods_and_checks": ["Plane-wave PAW DFT, on paths that a learned potential proposed, in cells of 100 to 120 atoms that learned potentials quenched. The other methods are single points on them, and PBEsol's and RPBE's are scaled to their own volumes. This missed its check. It rests on three loose measurements of Cu's activation energy, with a mark of 25% on average. The last probably includes the energy of solution, and our mean top over the element is 58% under it. We found no value that we could use for amorphous Ta–N, Ta–Si–N, Ti–Si–N, W–N or a carbide. In 32 scored cases in metallic glasses the same barrier was on average 53% off, and too low in all. So these single hops' barriers and rates shouldn't be taken for those of long-range diffusion. No solution energy was checked. Sites differ, so in nitrides and carbides a case's mean solution energy has a standard error of about 0.24 eV (34% of its typical size), and its mean barrier one of 0.23 eV (18%). In other hosts those are 0.16 eV (26%) and 0.18 eV (16%)."], "members": [{"member": "amorphous TiB₂", "note": "5 of 6 places gave a value. In 2 of 6 places it took a host atom's site. Its record has doubts on 1 of 6 places.", "r²SCAN": 2.72, "PBEsol": 2.55, "RPBE": 2.69}, {"member": "amorphous ZrB₂", "note": "In 2 of 6 places it took a host atom's site. Its record has doubts on 1 of 6 places.", "r²SCAN": 3.93, "PBEsol": 3.91, "RPBE": 3.87}, {"member": "amorphous TaB₂", "note": "4 of 6 places gave a value. In 3 of 6 places it took a host atom's site.", "r²SCAN": 4.37, "PBEsol": 4.2, "RPBE": 4.12}], "agreement": {"margin": 0.05, "all methods": {"on_each_member's_sign": {"agree": 3, "disagree": 0}, "on_each_pair's_order": {"agree": 3, "disagree": 0}}, "PBEsol against r²SCAN": {"on_each_member's_sign": {"agree": 3, "disagree": 0}, "on_each_pair's_order": {"agree": 3, "disagree": 0}, "mean_difference": -0.12, "mean_absolute_difference_as_percent_of_the_mean_size": 3.3, "mean_absolute_difference_in_changes_between_members_as_percent_of_their_mean_size": 9.1}, "RPBE against r²SCAN": {"on_each_member's_sign": {"agree": 3, "disagree": 0}, "on_each_pair's_order": {"agree": 3, "disagree": 0}, "mean_difference": -0.113, "mean_absolute_difference_as_percent_of_the_mean_size": 3.1, "mean_absolute_difference_in_changes_between_members_as_percent_of_their_mean_size": 13.3}}}]}